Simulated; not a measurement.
{"formula": "La5PtZn2", "space_group": "Pbam", "property": "optical response and colour of a metal", "method": {"name": "r²SCAN", "program": "dft", "known_error": "In our tests on 21 metals, its reflectance near 633 nm missed the measured one by 4 percentage points in the median, but by 19 to 28 in copper, TiN and AuAl₂, and in an earlier test by 38 in VN."}, "notes": ["The spectrum is that of independent particles, without local fields or spin–orbit coupling. The free electrons' damping isn't calculated, but taken as 0.1 eV. The transitions between bands are smeared by 0.1 eV, and their lifetimes, which would smooth peaks and dips, are left out.", "A reflectance is a flat surface's at normal incidence, and the colour is that of its mirror reflection in daylight. They and ε are means over polarisations. The film is free-standing and has that mean ε, and the sunlight is AM1.5G. The sphere is far smaller than the wavelength, and a value for a range is a mean over photon energy.", "r²SCAN misplaces the f levels of La, so the transitions from or to them are unreliable.", "The lowest plasmon is taken as the first energy at which ε₁ rises through zero with an ε₂ under 2, or under 5 if that zero is sharp. The strongest peak of energy loss can lie far higher. Over 8 eV ε₁ often grazes zero, so the plasmon can be many eV wide, and another zero could have counted. Its energy hasn't been tested against measurement."], "structure": {"cell": {"a": 6.924, "b": 12.749, "c": 5.255}, "sites": [["La", "2a", 0, 0, 0], ["La", "4g", 0.155, 0.2941, 0], ["La", "4h", 0.1653, 0.6021, 0.5], ["Pt", "2c", 0, 0.5, 0], ["Zn", "4h", 0.1041, 0.851, 0.5]], "relaxed_in": "r²SCAN", "starting_structure": "a calculated one from the Alexandria database"}, "values": {"unscreened_plasma_energy_of_free_electrons_eV": 2.19, "least_unscreened_plasma_energy_over_polarisations_eV": 2.06, "polarisation_of_plasmon_and_onset": "along a", "lowest_plasmon_eV": 11.17, "interband_onset_eV": null, "reflectance_percent": {"450 nm": 58, "550 nm": 65, "633 nm": 65, "650 nm": 65}, "permittivity_at_633_nm": {"ε1": -9.7, "ε2": 22}, "interband_ε2": {"0.5 eV": 78, "0.75 eV": 64, "1 eV": 49, "1.25 eV": 36, "1.5 eV": 31, "2 eV": 21, "3 eV": 7.4, "5 eV": 6.4}, "plasmonic_quality_−ε1/ε2_at_633_nm": 0.45, "colour_CIELAB": {"L*": 84, "a*": -3, "b*": 6, "C*": 6}, "sunlight_absorbed_by_an_opaque_piece_percent": 36, "daylight_through_a_10_nm_film_percent": 24, "width_of_hyperbolic_range_eV": 0.0, "absorption_of_a_small_sphere_in_water_um2_per_um3": {"400 to 700 nm": 22, "700 to 1350 nm": 4.3}, "mean_interband_ε2_from_800_to_2500_nm": 50}, "ground_state": {"method": "r²SCAN", "program": "dft", "energy_above_hull_meV_per_atom": 58, "magnetic_order": "none"}, "notes_on_the_results": {"notes": ["The free electrons' plasma energy is 2.19 eV (2.3 along a, 2.1 along b and 2.2 along c). The plasmon is given for light polarised along a, where the crystal conducts best. That polarisation's ε₁ first rises through zero at 0.34 eV, but with an ε₂ of 97 that is too damped to count as a plasmon. The lowest zero that is sharp, or has little loss, is the plasmon at 11.17 eV.", "Up to 8 eV, the mean ε₂ of the transitions between bands has a local peak of 8.7 at 4.0 eV. For light polarised along a, the ε₂ of the transitions between bands is already over 1 at 0.3 eV, the lowest energy that is looked at, so no onset is given. A clear window, in which it stays under 1 just above the plasmon, is looked for only where the plasmon lies under 5 eV.", "At 633 nm, depending on the polarisation, it reflects 66% along a, 67% along b and 61% along c, a contrast of 5 points by the unrounded values.", "Between 0.5 and 5 eV, a small sphere of it in water absorbs with its most prominent peak at 3.20 eV, where its cross-section for each volume is 49 μm² per μm³ and ε is −3.0 + 6.5i for the polarisation that absorbs most. By 5 eV that cross-section has risen further, to 82. The sphere's plasmon needs ε₁ near −3.5 and a small ε₂.", "From 3.30 eV to 3.98 eV, ε₁ is negative for one polarisation and positive for another, and that is the widest of several such stretches. But to count as hyperbolic it has to be larger in size than ε₂ in both, and no such range is 0.05 eV wide. Within that stretch it comes nearest at 3.65 eV, where ε is −0.94 + 8.2i along a, −0.25 + 6.0i along b and 0.96 + 8.4i along c."]}, "run_times": {"this_property": ["r²SCAN single point with independent-particle optics (16 atoms, 140 k-points, 70-point k-mesh for the optics, 356 bands, k·p interpolation between the k-points): 2.9 min on 16 vCPUs (Intel Xeon)."]}}